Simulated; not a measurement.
{"film": "amorphous SiO₂ of low density", "guest": "Ge", "charge": "0", "method": "Plane-wave PAW DFT in our DFT code, at Γ, in fixed periodic cells with one added atom of the guest. Many starts were proposed by a learned potential, and r²SCAN found every structure here, with a cutoff of 330 eV, coarse grids and a held total spin. Energies are single points at those structures, with a free spin and the program's search for lower electronic states, in r²SCAN, r²SCAN+rVV10 and PBEsol at 570 eV, and in HSE06 and DD-PBE0 at 510 eV. (The cutoffs are smooth, and the program's warnings quote their upper ends, 10% higher.) Another method may prefer another site, spin or path than r²SCAN's. DD-PBE0 is PBE0 with 1/ε∞ of exact exchange, here 0.51. A full shell with a wide gap was tested for a magnetic state only in r²SCAN. There is no spin–orbit coupling, and no thermal or zero-point term. A cell's highest filled and lowest empty Kohn–Sham levels are given where they lie at the guest, shifted for its images, which can put them outside the gap.", "cells": "The film is modelled by 5 periodic cells, with no surface, which were chosen from 12 for a low energy and a wide gap. Each was built from chosen groups, with no dangling bond, by Wooten, Winer and Weaire's bond switching on our own rough springs, at a chosen 1.8 g/cm³, so its chemistry is assumed, and a deposited film has more defects. The learned potential PET-MAD-S 1.6 then relaxed each, with or without a brief anneal, and kept whichever of 60 or more local disturbances lowered it, and r²SCAN+rVV10 relaxed it to zero stress. This record uses 2 of them.", "check_against_measurements": "This film and charge haven't been checked. In the method's main check, which it missed, singly charged ions' barriers in SiO₂ and As₂Se₃ were about a quarter too low. Six looser comparisons were from 56% too low to 31% too high, and four disputed or doubtful measurements were missed by factors of 2 to 9.", "known_errors": "Cells' barriers scatter by a median 21% of their mean. A missed chain leaves a barrier too high, and a missed site too low. Searched twice as hard from another seed, 11 barriers under 2.8 eV moved by a mean of 7% (37% at worst). Higher ones are usually too high: 11 moved by a mean of 12% (39% at worst), mostly downwards. The RPA, at r²SCAN's structures, differed from 113 full shells' barriers by a mean of 4%, and VASP's r²SCAN from 14 barriers by 1%. In cells four times as large, 9 barriers at charge +1 moved by a mean of 1.4%, and 3 other saddles weren't found again. Real films have rarer and deeper traps, and other defects, than a few small cells do.", "film_alone": {"atoms_in_a_cell": {"Si": 36, "O": 72}, "density_g_per_cm3": 1.97, "r²SCAN_permittivity_at_Γ_as_a_median_of_three_cells": {"static": 3.31, "optical": 1.98}, "gap_at_Γ_eV": {"r²SCAN": 6.48, "r²SCAN+rVV10": 6.36, "PBEsol": 5.73, "HSE06": 7.53, "DD-PBE0": 10.99}}, "definitions": "A cell's barrier is the highest top on the lowest chain of hops found that takes the guest from its lowest site to a site at least 10 Å away, and counts from the lowest site. The search, in r²SCAN, pulled the guest from the low sites in many directions, ran elastic bands between some of them, converged the saddles that mattered, and relaxed to both sides of each. The other methods were run only at the first site and r²SCAN's one or two highest tops, so they can miss their own highest. It's that atom's own barrier, with no field and no other defect. The charge is the whole cell's, and the barrier has no correction for its images. The film's strain energy is that of its atoms as they stand, with the guest taken away, over the untouched film. Its lasting change compares the last site with the first, each emptied and relaxed. Two of the film's atoms count as bonded up to 0.33 Å over their covalent radii's sum, unless both are Si, Ge, B or P and they share two or more N, O or C neighbours. A bond is listed as broken or made only if their distance also changes by over 0.5 Å, and a metal's contacts with metals, Si or Ge aren't listed.", "this_charge's_mean_energy_over_the_stablest_at_mid-gap_eV": {"r²SCAN": 0.0, "HSE06": 0.0}, "mean_barrier_eV": {"r²SCAN": 1.69, "r²SCAN+rVV10": 1.66, "PBEsol": 1.58, "HSE06": 1.76, "DD-PBE0": 1.83}, "methods_spread_percent_of_r²SCAN's": 15, "methods_agree_on_the_cells'_order": false, "rates": {"about": "log₁₀ of the rate a second of such a move, from each method's mean barrier, with an assumed prefactor of 10¹³ a second, no field, and the film and the charge unchanged. An error of 0.2 eV is 1.5 powers of ten at 400 °C.", "100 °C": {"r²SCAN": -9.8, "r²SCAN+rVV10": -9.4, "PBEsol": -8.3, "HSE06": -10.8, "DD-PBE0": -11.7, "r²SCAN's_slowest_and_fastest_cells": [-10.4, -9.4]}, "400 °C": {"r²SCAN": 0.3, "r²SCAN+rVV10": 0.6, "PBEsol": 1.2, "HSE06": -0.2, "DD-PBE0": -0.7, "r²SCAN's_slowest_and_fastest_cells": [0.0, 0.6]}}, "by_cell": {"cell 1": {"search": "179 pulls and 7 bands met 79 sites and 24 converged saddles, in 5,260 force calls, of which the last 3,840 gained little or nothing.", "barrier_eV": {"r²SCAN": 1.73, "r²SCAN+rVV10": 1.68, "PBEsol": 1.54, "HSE06": 1.79, "DD-PBE0": 1.92}, "r²SCAN": {"lowest_site": {"film's_bonds_changed": {"broken": {"Si–O": 1}}, "neighbours_Å": "O 1.83, Si 2.44", "guest's_Bader_charge_e": 0.79, "cell's_moment_μB": 0, "highest_filled_level": {"over_the_film's_valence_edge_eV": 2.73, "share_on_the_guest": 0.46}, "lowest_empty_level": {"over_the_film's_valence_edge_eV": 5.44, "share_on_the_guest": 0.61}, "film's_strain_energy_eV": 4.94, "atoms_within_3.6_Å_of_the_guest_xyz": "O -1.54 -0.51 -0.86; Si -0.01 2.19 -1.08; O -1.06 1.59 1.68; Si -1.71 -1.92 -1.61; O 0.40 3.19 0.16; O 1.36 -0.31 -3.06; O 1.16 2.26 -2.20; Si -0.40 3.11 1.55; O -0.57 -2.07 -2.77; Si -2.47 1.03 2.32; O -1.59 -3.13 -0.55; O -1.40 2.86 -1.60"}, "highest_top": {"distance_from_the_lowest_site_Å": 1.0, "film's_bonds_changed_since_then": {"made": {"Si–O": 1}}, "neighbours_Å": "O 2.19, Si 2.38", "guest's_Bader_charge_e": 0.39, "cell's_moment_μB": 0.0, "guest's_Hirshfeld_moment_μB": 0.01, "highest_filled_level": {"over_the_film's_valence_edge_eV": 2.97, "share_on_the_guest": 0.48}, "lowest_empty_level": {"over_the_film's_valence_edge_eV": 4.34, "share_on_the_guest": 0.7}, "film's_strain_energy_eV": 2.21, "atoms_within_3.6_Å_of_the_guest_xyz": "O -1.46 1.40 0.83; Si -0.74 1.21 -1.92; O -0.03 2.55 -0.94; O -1.59 -0.34 -2.22; Si -0.76 2.91 0.41; Si -2.90 0.83 1.44; O -2.65 -0.64 2.07; O 0.27 1.35 -3.19; O 0.34 3.23 1.53"}, "hops": [{"top_eV": 1.73, "neighbours_at_the_top_Å": "O 2.19, Si 2.38", "next_site_eV": 1.0, "neighbours_there_Å": "O 1.91, O 2.36, Si 2.38", "guest_moves_Å": 1.5, "film's_largest_move_Å": 1.2}, {"top_eV": 1.06, "neighbours_at_the_top_Å": "none (the nearest is O at 2.92)", "next_site_eV": 1.57, "neighbours_there_Å": "O 2.34", "guest_moves_Å": 3.1, "film's_largest_move_Å": 0.8, "lesser_sites_passed": 1}, {"top_eV": 1.22, "neighbours_at_the_top_Å": "none (the nearest is O at 2.46)", "next_site_eV": 1.39, "neighbours_there_Å": "O 2.05, Si 2.39, O 2.42", "guest_moves_Å": 11.4, "film's_largest_move_Å": 0.6, "lesser_sites_passed": 8}], "film's_bonds_changed_at_the_end": {"made": {"Si–O": 1}}, "lasting_change_in_the_film_eV": 0.0}}, "cell 2": {"search": "147 pulls and 7 bands met 81 sites and 23 converged saddles, in 6,274 force calls, of which the last 3,760 gained little or nothing.", "barrier_eV": {"r²SCAN": 1.66, "r²SCAN+rVV10": 1.64, "PBEsol": 1.63, "HSE06": 1.74, "DD-PBE0": 1.75}, "r²SCAN": {"lowest_site": {"film's_bonds_changed": {"broken": {"Si–O": 1}}, "neighbours_Å": "O 1.81, Si 2.49", "guest's_Bader_charge_e": 0.9, "cell's_moment_μB": 0, "highest_filled_level": {"over_the_film's_valence_edge_eV": 2.46, "share_on_the_guest": 0.44}, "lowest_empty_level": {"over_the_film's_valence_edge_eV": 5.2, "share_on_the_guest": 0.6}, "film's_strain_energy_eV": 5.5, "atoms_within_3.6_Å_of_the_guest_xyz": "O -1.16 1.25 0.61; Si -1.07 -1.85 1.28; O -1.26 -0.35 -2.17; Si -2.76 1.34 0.58; O 0.14 -2.93 1.39; O -1.29 -1.34 2.84; O -3.29 0.50 -0.73; Si -0.22 -0.61 -3.42; O 0.79 0.66 -3.43"}, "highest_top": {"distance_from_the_lowest_site_Å": 2.2, "film's_bonds_changed_since_then": {"made": {"Si–O": 1}}, "neighbours_Å": "Si 2.42", "guest's_Bader_charge_e": 0.29, "cell's_moment_μB": 0.0, "guest's_Hirshfeld_moment_μB": 0.09, "highest_filled_level": {"over_the_film's_valence_edge_eV": 2.71, "share_on_the_guest": 0.61}, "lowest_empty_level": {"over_the_film's_valence_edge_eV": 4.15, "share_on_the_guest": 0.65}, "film's_strain_energy_eV": 1.72, "atoms_within_3.6_Å_of_the_guest_xyz": "Si -1.93 -1.04 1.04; O -2.30 0.68 0.97; O -0.78 -2.27 1.37; O -0.69 -2.34 -1.70; O -0.31 0.57 -3.07; O -2.80 -1.69 -0.23; O 1.44 -1.36 -2.83; Si -2.31 -2.00 -1.74"}, "hops": [{"top_eV": 0.99, "neighbours_at_the_top_Å": "O 2.35", "next_site_eV": 0.17, "neighbours_there_Å": "O 1.80, Si 2.49", "guest_moves_Å": 1.0, "film's_largest_move_Å": 2.2, "lesser_sites_passed": 1}, {"top_eV": 1.66, "neighbours_at_the_top_Å": "Si 2.42", "next_site_eV": 0.45, "neighbours_there_Å": "O 1.79, Si 2.45", "guest_moves_Å": 1.9, "film's_largest_move_Å": 1.2}, {"top_eV": 0.99, "neighbours_at_the_top_Å": "none (the nearest is O at 2.49)", "next_site_eV": 1.09, "neighbours_there_Å": "O 2.01, O 2.29, Si 2.44", "guest_moves_Å": 8.7, "film's_largest_move_Å": 1.3, "lesser_sites_passed": 5}, {"top_eV": 1.64, "neighbours_at_the_top_Å": "O 2.14", "next_site_eV": 1.6, "neighbours_there_Å": "O 2.10, Si 2.47", "guest_moves_Å": 1.3, "film's_largest_move_Å": 0.4}], "film's_bonds_changed_at_the_end": {"made": {"Si–O": 1}}, "lasting_change_in_the_film_eV": 0.0}}}, "doubts": ["Some of these results are doubtful; see the notes after them."], "notes_on_the_results": {"doubts": ["In cell 1 the single points put the barrier far from the search's own, so an electronic state probably differs.", "In cell 2 the single points put the barrier far from the search's own, so an electronic state probably differs."]}, "run_times": ["further relaxations at one charge, in r²SCAN at the searches' cutoff, in our DFT code, 2 runs (109 atoms): 92 to 96 s each on one H100.", "a stretch of the search for hops, in r²SCAN at the searches' cutoff, in our DFT code, 2 runs (109 atoms): 691 to 826 s each on one H100.", "single points in r²SCAN, with the search for lower states, in our DFT code, 5 runs (108 to 109 atoms): 245 to 1,610 s each on 8 vCPUs (AMD EPYC 9755).", "single points in r²SCAN, then r²SCAN+rVV10, then PBEsol, with the search for lower states, in our DFT code, 5 runs (109 atoms): 257 to 1,005 s each on 8 vCPUs (AMD EPYC 9755).", "single points in HSE06, then DD-PBE0, with the search for lower states, in our DFT code, 5 runs (109 atoms): 31 to 54 s each on one H100.", "relaxations of the film with the guest taken out, in r²SCAN at the searches' cutoff, in our DFT code, 2 runs (108 atoms): 214 to 383 s each on 4 vCPUs (AMD EPYC 9755)."]}